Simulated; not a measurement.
{"formula": "Co2Pt3Cu", "space_group": "P4/mmm", "property": "orbital make-up of the electronic states", "method": {"name": "r²SCAN, with Löwdin's projections of the states", "program": "our DFT code", "known_error": "In our tests on 61 crystals, our DFT code and VASP agreed within 0.05 eV on a centre and 1 point on a share nine times in ten, but another choice of orbitals often changes a share by 10 to 60% of itself, and typically moves a centre by 0.1 eV, or by 0.3 for an early metal's d and 0.7 for a metal's p."}, "notes": ["Our DFT code projects the states on free atoms' orbitals, made orthogonal by Löwdin's method, and our own script averages over energy, so counts and shares are approximate.", "A shell's centre is the mean energy of the middle 80% of its filled states, over all its element's atoms, and its marks are the means around their 10% and 90% points. Its count includes its share of the bonds, so a formally empty shell has one too.", "Energies are from the Fermi level, and states are counted down to −12 eV. A shell may have gaps between its marks, so its centre is a mean and needn't be a level. Weight in a distant band can pull a mark far out, and the centre too.", "Densities of states are of both spins, and are converged to about 5%, except beside narrow peaks and in dips. Those at the Fermi level are averaged over about 0.1 eV, so beside a steep edge they take in its tail.", "The rest of the states lies in shells that aren't named, such as most elements' outer s, or in no orbital, as between the atoms. Most metals' empty p shells aren't projected on, so their neighbours' counts and shares take in part of that weight.", "These states are calculated without spin–orbit coupling, which would split Pt 5d.", "The remaining notes are on the crystal's structure and ground state.", "r²SCAN puts the magnetic metals Cr, Fe and Co too low in energy beside many of their compounds, so one that has been made can seem unstable, most of all where that element is among its competing phases.", "r²SCAN can give a metal moments that are too large, or that the real one lacks, and can choose the wrong order."], "structure": {"cell": {"a": 2.704, "c": 10.981}, "sites": [["Co", "2g", 0, 0, 0.1688], ["Pt", "1c", 0.5, 0.5, 0], ["Pt", "2h", 0.5, 0.5, 0.3316], ["Cu", "1b", 0, 0, 0.5]], "relaxed_in": "r²SCAN", "starting_structure": "a calculated one from the Alexandria database"}, "values": {"filled_shells": {"Co 3d": {"electrons_per_atom": 7.6, "centre_eV": -2.75, "lower_mark_eV": -5.2, "upper_mark_eV": -0.6}, "Pt 5d": {"electrons_per_atom": 9.0, "centre_eV": -3.59, "lower_mark_eV": -6.0, "upper_mark_eV": -1.0}, "Cu 3d": {"electrons_per_atom": 9.7, "centre_eV": -2.46, "lower_mark_eV": -4.4, "upper_mark_eV": -1.1}}, "states_at_the_fermi_level_per_eV_per_atom": 0.66, "mean_states_per_eV_per_atom_in_ranges_from_the_fermi_level": {"−1.5 to 0 eV": 1.28, "−0.3 to 0 eV": 0.81, "0 to 0.3 eV": 0.57, "0 to 1.5 eV": 0.72}, "shares_at_the_fermi_level_percent": {"Co 3d": 53, "Pt 5d": 27, "Cu 3d": 5, "the rest": 15}, "states_at_the_fermi_level_per_eV_per_atom_of_its_element": {"Co 3d": 1.06, "Pt 5d": 0.36, "Cu 3d": 0.2}}, "ground_state": {"method": "r²SCAN", "program": "our DFT code", "energy_above_hull_meV_per_atom": 1, "magnetic_order": "ferromagnetic"}, "notes_on_the_results": {"notes": ["Within 1.5 eV of the Fermi level the density of states, per eV and atom and averaged over about 0.1 eV, is highest (1.83) at the lower end of that range. Within 1.5 eV of the Fermi level it is lowest (0.36) at the upper end of that range."]}, "run_times": {"this_property": ["Our DFT code, r²SCAN single point with density of states (6 atoms, 676 k-points, 3,456-point k-mesh for the density of states, spin-polarised): 30 s on 16 vCPUs (AMD EPYC)."]}}